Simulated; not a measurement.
{"formula": "LuFe2O4", "space_group": "R-3m", "property": "relaxed structure and ground state", "method": {"name": "PBE", "program": "dft", "in_general": "The crystal is relaxed with density functional theory in a plane-wave PAW code, using PBE, a GGA functional, with spin. DFT starts from a learned potential's guess (PET-MAD or PET-OMat) where that lies near the starting structure, and from the starting structure too where the guess goes far. A few collinear magnetic orders are tried wherever a moment survives, and the relaxation keeps the starting symmetry unless such an order lowers it. All this is at 0 K, for perfectly ordered crystals, without zero-point energy, spin–orbit coupling, a Hubbard U or long-range dispersion forces.", "caveats": ["The ground state's runs didn't search the filling of the open d or f shell, so a state of lower energy, perhaps with a gap, may have been missed."]}, "structure": {"cell": {"a": 3.429, "c": 25.319}, "sites": [["Lu", "3a", 0, 0, 0], ["Fe", "6c", 0, 0, 0.213], ["O", "6c", 0, 0, 0.1271], ["O", "6c", 0, 0, 0.2915]], "relaxed_in": "PBE", "starting_structure": "a calculated one from the Materials Project", "before_relaxation": {"space_group": "R-3m", "cell": {"a": 3.471, "c": 25.368}, "sites": [["Lu", "3a", 0, 0, 0], ["Fe", "6c", 0, 0, 0.2143], ["O", "6c", 0, 0, 0.1284], ["O", "6c", 0, 0, 0.293]]}}, "values": {"volume_Å3_per_atom": 12.28, "density_g_per_cm3": 6.78, "formation_energy_eV_per_atom": -1.987, "band_gap_eV": 0.0, "magnetic_order": "antiferromagnetic", "net_spin_moment_μB_per_formula_unit": 0.0, "largest_atomic_spin_moment_μB": 3.36}, "notes_on_the_results": {"notes": ["Relaxed LuFe₂O₄: space group R-3m, 7 atoms in the primitive cell, 12.28 Å³ per atom, 6.78 g/cm³", "Neighbours: Lu has 6 O at 2.25 Å [LuO₆ octahedron, angles 80 to 100°]. Fe has 5 O (4 at 1.99 and 1 at 2.18 Å) [FeO₅ trigonal bipyramid]. O1 has 4 Fe (3 at 1.99 and 1 at 2.18 Å). O2 has 1 Fe at 1.99 Å and 3 Lu at 2.25 Å. The shortest Fe–Fe distance is 3.07 Å, Lu–Lu 3.43 Å and Lu–Fe 3.63 Å.", "Formation energy: −1.987 eV per atom, from hcp Lu (space group P6_3/mmc), ferromagnetic bcc Fe (space group Im-3m) and O₂ molecules.", "Magnetism: antiferromagnetic, with no net moment. Spins are opposed in 1/3 of the Fe–Fe pairs at 3.07 Å and in 2/3 at 3.43 Å. The spins form alternating (012) layers, 2.9 Å apart. The moments within atomic spheres, whose radii are about 0.4 of each atom's shortest bond and so grow with it, are Fe ±3.36, O1 ±0.13, O2 ±0.09 μB.", "This is the lowest state found from 11 collinear starts. On the structure relaxed from parallel spins, rougher runs with fewer k-points give the states these energies in meV per Fe, by the share of Fe–Fe pairs that are opposed: 1/3 at 3.08 Å, 2/3 at 4.64 Å and 2/3 at 6.36 Å, −125; 1/3 at 3.08 Å, 2/3 at 4.64 Å and 1/3 at 6.36 Å, −124; this order (1/3 at 3.08 Å, all at 4.64 Å and 1/3 at 6.36 Å), −122; 1/3 at 3.08 Å, all at 4.64 Å and 2/3 at 6.36 Å, −121; parallel, 0; all at 3.08 Å, all at 4.64 Å and all at 6.36 Å, +27. With each relaxed and with the full k-points, this state lies 150 meV per Fe below parallel spins. The order that is lowest in the list ends 5.7 meV per Fe above this one. The list leaves out further states, from −81 up.", "This order strains the crystal by up to 0.9% and shifts atoms by up to 0.09 Å, which is averaged out in the structure above. Before that averaging, Fe has 5 O at 1.97 to 2.18 Å.", "Band gap (PBE): none, as the valence and conduction bands overlap, by at least 0.14 eV. The density of states at the Fermi level, averaged over about 0.1 eV, is 0.22 per eV per atom."]}, "run_times": {"this_calculation": ["PBE single point, 15 runs: from 4 s (7 atoms, 121 k-points, spin-polarised) to 18 s (14 atoms, 196 k-points, spin-polarised, light settings) on 4 vCPUs, summing to 2.7 min.", "PBE single point, 4 runs (spin-polarised): from 8 s (28 atoms, 108 k-points, light settings) to 19 s (28 atoms, 288 k-points) on 16 vCPUs (AMD EPYC), summing to 45 s.", "PBE relaxation, 3 runs (spin-polarised): from 5 s (7 atoms, 578 k-points, 6 steps) to 24 s (28 atoms, 60 k-points, 6 steps) on 16 vCPUs, summing to 40 s.", "PBE single point with band energies, 2 runs (14 atoms, 576 k-points, spin-polarised): 13 s (bands at 32 k-points) and 21 s (bands at 366 k-points) on 16 vCPUs (AMD EPYC).", "Together these used 43 vCPU-minutes."]}}